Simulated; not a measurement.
{"formula": "GaSeCl", "space_group": "Pmn2_1", "property": "band gap", "method": {"name": "HSE06, without phonons or spin–orbit coupling, but for the values that name the coupling", "program": "dft", "known_error": "In our tests on 150 semiconductors to which it gave 1 to 4 eV, HSE06 missed the measured gap by 0.3 eV on average, and was up to about 1 eV too narrow in ionic ones."}, "notes": ["In our tests on 16 gaps under 4 eV, HSE06 with the coupling was 0.2 eV narrower than measured on average, and it can be 1 eV narrower in an ionic crystal.", "Coordinates of k are in the reciprocal axes of the conventional cell."], "structure": {"cell": {"a": 3.793, "b": 7.459, "c": 5.437}, "sites": [["Ga", "2a", 0, 0.1253, 0], ["Se", "2a", 0, 0.8438, 0.2223], ["Cl", "2a", 0, 0.358, 0.2338]], "relaxed_in": "r²SCAN+rVV10", "starting_structure": "a calculated one from the Alexandria database"}, "values": {"band_gap_eV": 3.84, "gap_type": "indirect", "valence_top_at": "zone-boundary point k = (0, 0.5, 0)", "conduction_bottom_at": "Γ", "least_direct_gap_eV": 3.88, "least_direct_gap_at": "Γ", "band_gap_with_spin_orbit_eV": 3.76}, "ground_state": {"method": "r²SCAN+rVV10", "program": "dft", "energy_above_hull_meV_per_atom": 0, "band_gap_eV": 3.23, "magnetic_order": "none"}, "notes_on_the_results": {"notes": ["The gap with spin–orbit coupling is HSE06's, less the 0.08 eV that the coupling takes from the gap in r²SCAN on this structure."]}, "run_times": {"this_property": ["HSE06 single point with band energies (6 atoms, 32 k-points, bands at 1 k-point): 9 s on 16 vCPUs (AMD EPYC).", "r²SCAN single point, 2 runs (6 atoms): 6 s (60 k-points) and 13 s (240 k-points) on 4 vCPUs (AMD EPYC).", "r²SCAN single point with band energies, 2 runs (6 atoms, 60 k-points): 7 s (bands at 15 k-points) and 11 s (bands at 88 k-points) on 4 vCPUs (AMD EPYC).", "r²SCAN+SOC single point with band energies (6 atoms, 60 k-points, with a search for the band edges over many further k-points): 16 s on 16 vCPUs (AMD EPYC).", "Together these used 9.1 vCPU-minutes.", "Of these, the runs added for a study of the band edges with spin–orbit coupling (methods run: r²SCAN, r²SCAN+SOC) used 6.7 vCPU-minutes.", "A calculation may also rest on runs that weren't added for it."]}}